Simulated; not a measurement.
{"formula": "RbPmF4", "space_group": "Pnma", "property": "relaxed structure and formation energy", "method": {"name": "r²SCAN", "program": "our DFT code", "known_error": "On compounds of trivalent lanthanides with 4f in the core in our tests, it missed measured volumes by 1.5% and five formation enthalpies by 0.1 eV per atom on average. Its competing phases and elements may have used any of our builds. Put on one zero, their energies agreed within 0.13 meV per atom in nine of ten, but about one magnetic run in fifty ended in another state."}, "notes": ["A learned potential took the relaxation's first steps, and DFT finished it. No distortion of lower symmetry was looked for, except any that an order of spins or orbitals brings, so the crystal may be unstable against one.", "The hull is built from a list of measured and predicted phases of these elements, in the same method. Most of those were relaxed by a learned potential and then loosely by DFT, which in a few left the potential's cell as it was.", "The density takes Pm's mass number as 145.", "A label such as F1 counts that element's sites, in the structure's order.", "The formation energy is relative to bcc Rb, double hcp Pm and F₂ molecules.", "Our list of phases has no other structure of this formula, so none was compared.", "Pm is calculated as trivalent, with its 4f electrons held in the core, so their moment and levels are left out. Its PAW file is pslibrary's, regenerated with an added f projector that was set by agreement with VASP.", "Holding 4f in the core leaves false steps in formation energy from one lanthanide to the next. The energy above the hull mostly cancels these steps. A frozen 4f shell overstates the lanthanides' contraction. In our r²SCAN tests against measured cells, insulators' volumes were typically 2% too large with Pr or Nd and 1 to 2% too small with Dy to Tm, against 0.5% too large with Y, La or Lu.", "Promethium has no stable isotope, so this crystal is radioactive.", "The gap in r²SCAN is usually too narrow, but the 4f levels that are left out, above all Pr's and Tb's, can really lie inside a wide gap, and make the real one narrower still."], "values": {"formation_energy_eV_per_atom": -3.988, "energy_above_hull_meV_per_atom": 0, "band_gap_eV": 7.83, "gap_is_direct": false, "least_direct_gap_eV": 7.95, "density_g_per_cm3": 5.38, "volume_Å3_per_atom": 15.75, "magnetic_order_without_4f_moments": "none", "dimensions_of_bonding": 3, "is_polar": false, "nearest_neighbours_Å": {"Pm–F": 2.28, "Rb–F": 2.71}, "neighbours": {"Rb": "9 F (7 at 2.71 to 2.85 and 2 at 3.36 Å)", "Pm": "9 F at 2.28 to 2.50 Å", "F1": "3 Pm (1 at 2.39 and 2 at 2.45 Å) and 1 Rb at 2.74 Å", "F2": "1 Pm at 2.28 Å and 4 Rb (2 at 2.78 and 2 at 2.84 Å)", "F3": "2 Pm at 2.35 Å (105° apart) and 2 Rb at 2.71 and 2.85 Å", "F4": "3 Pm (1 at 2.43 and 2 at 2.50 Å) and 2 Rb at 3.36 Å"}, "shortest_distances_of_other_pairs_Å": {"Rb–Rb": 3.53, "Pm–Pm": 3.73}, "lowest_mixture_of_other_formulas": [{"formula": "Rb2PmF5", "space_group": "Pnma", "share_of_atoms": 0.533, "formation_energy_eV_per_atom": -3.709, "structure_is_from": "Alexandria"}, {"formula": "RbPm3F10", "space_group": "Fm-3m", "share_of_atoms": 0.467, "formation_energy_eV_per_atom": -4.26, "structure_is_by_analogy": true}], "energy_above_that_mixture_meV_per_atom": -22}, "structure": {"cell": {"a": 6.321, "b": 3.726, "c": 16.055}, "sites": [["Rb", "4c", 0.2246, 0.25, 0.2012], ["Pm", "4c", 0.2518, 0.25, 0.9436], ["F", "4c", 0.0001, 0.25, 0.055], ["F", "4c", 0.099, 0.25, 0.8152], ["F", "4c", 0.1096, 0.25, 0.3726], ["F", "4c", 0.1331, 0.25, 0.5366]], "relaxed_in": "r²SCAN", "before_relaxation": {"source": "a calculated one from the Alexandria database", "space_group": "Pnma", "cell": {"a": 6.377, "b": 3.768, "c": 16.287}, "sites": [["Rb", "4c", 0.224, 0.25, 0.2005], ["Pm", "4c", 0.2516, 0.25, 0.9434], ["F", "4c", 0.0009, 0.25, 0.0543], ["F", "4c", 0.1002, 0.25, 0.8162], ["F", "4c", 0.1107, 0.25, 0.373], ["F", "4c", 0.1314, 0.25, 0.536]]}}, "notes_on_the_results": {"notes": ["Through its 9 F, Pm shares faces with 2 Pm, and edges with 4 Pm. That count leaves out Rb.", "The relaxed crystal is itself among the listed phases, one built by analogy with a form of RbCeF₄.", "No moments survive from a start with parallel spins.", "The band gap is indirect, from a point near k = (0.37, 0.45, 0.08) to Γ. The least direct gap lies at Γ. Here k is in the reciprocal axes of the conventional cell."]}, "run_times": {"relaxation_and_ground_state": ["The learned potential PET-OMat, first guess at the structure, which DFT may not use (24 atoms): 14 s on 4 vCPUs (AMD EPYC).", "Our DFT code, r²SCAN single point, 2 runs (24 atoms): 27 s (24 k-points, spin-polarised) and 40 s (100 k-points) on 4 vCPUs (Intel Xeon).", "Our DFT code, r²SCAN relaxation (24 atoms, 24 k-points, 5 steps): 14 s on 16 vCPUs (Intel Xeon).", "Our DFT code, r²SCAN single point with band energies (24 atoms, 24 k-points, bands at 58 k-points): 17 s on 16 vCPUs (Intel Xeon).", "Our DFT code, r²SCAN single point with band energies (24 atoms, 24 k-points, bands at 14 k-points): 32 s on 4 vCPUs (Intel Xeon).", "Together these used 16 vCPU-minutes."]}}